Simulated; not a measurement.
{"formula": "Ba3RhO5", "space_group": "P4/mbm", "property": "relaxed structure and formation energy", "method": {"name": "r²SCAN", "program": "dft", "known_error": "On oxides and halides in our tests, it missed measured formation enthalpies by 0.07 eV per atom and volumes by 1% on average. Its competing phases and elements may have used any of our builds. Put on one zero, their energies agreed within 0.13 meV per atom in nine of ten, but about one magnetic run in fifty ended in another state."}, "notes": ["A learned potential took the relaxation's first steps, and DFT finished it. No distortion of lower symmetry was looked for, except any that an order of spins or orbitals brings, so the crystal may be unstable against one.", "The hull is built from a list of measured and predicted phases of these elements, in the same method. Most of those were relaxed by a learned potential and then loosely by DFT, which in a few left the potential's cell as it was.", "In our tests the cohesive energies of 22 transition metals missed by 0.4 eV per atom on average, and a compound carries its elements' errors in proportion.", "A label such as Ba1 counts that element's sites, in the structure's order.", "The formation energy is relative to bcc Ba, fcc Rh and O₂ molecules.", "Our list of phases has no other structure of this formula, so none was compared.", "The calculation leaves out spin–orbit coupling, which is strong on Rh, and can change or remove the moments, and with them the order and any gap.", "r²SCAN can choose the wrong magnetic order, or give one to a crystal that really has none."], "caution": "Some of these results are doubtful; see the notes after them.", "structure": {"cell": {"a": 7.203, "c": 6.214}, "sites": [["Ba", "2a", 0, 0, 0], ["Ba", "4h", 0.1747, 0.6747, 0.5], ["Rh", "2d", 0, 0.5, 0], ["O", "2b", 0, 0, 0.5], ["O", "8k", 0.3668, 0.8668, 0.2126]], "relaxed_in": "r²SCAN", "before_relaxation": {"source": "a calculated one from the Alexandria database", "space_group": "P4/mbm", "cell": {"a": 7.323, "c": 6.26}, "sites": [["Ba", "2a", 0, 0, 0], ["Ba", "4h", 0.1747, 0.6747, 0.5], ["Rh", "2d", 0, 0.5, 0], ["O", "2b", 0, 0, 0.5], ["O", "8k", 0.3668, 0.8668, 0.2152]]}}, "values": {"formation_energy_eV_per_atom": -2.23, "energy_above_hull_meV_per_atom": 74, "cohesive_energy_eV_per_atom": 5.09, "band_gap_eV": 0.34, "gap_is_direct": true, "least_direct_gap_eV": 0.34, "density_g_per_cm3": 6.13, "volume_Å3_per_atom": 17.91, "magnetic_order": "ferromagnetic", "kind_of_order_is_decided_in_this_method": true, "net_moment_μB_per_formula_unit": 3.0, "dimensions_of_bonding": 3, "is_polar": false, "nearest_neighbours_Å": {"Rh–O": 1.89, "Ba–O": 2.65}, "neighbours": {"Ba1": "10 O at 3.11 Å", "Ba2": "8 O (2 at 2.65, 2 at 2.66 and 4 at 2.86 Å)", "Rh": "4 O at 1.89 Å [RhO₄ square]", "O1": "6 Ba (4 at 2.66 and 2 at 3.11 Å)", "O2": "1 Rh at 1.89 Å and 5 Ba (1 at 2.65, 2 at 2.86 and 2 at 3.11 Å)"}, "shortest_distances_of_other_pairs_Å": {"Ba–Ba": 3.56, "Ba–Rh": 3.58}, "lowest_mixture_of_other_formulas": [{"formula": "Ba5Rh2O9", "space_group": "P321", "share_of_atoms": 0.593, "formation_energy_eV_per_atom": -2.247, "structure_is_by_analogy": true}, {"formula": "Ba4RhO6", "space_group": "R-3c", "share_of_atoms": 0.407, "formation_energy_eV_per_atom": -2.388, "structure_is_by_analogy": true}], "energy_above_that_mixture_meV_per_atom": 74}, "notes_on_the_results": {"notes": ["Through its 10 O, Ba1 shares faces with 8 Ba, edges with 4 Ba and 4 Rh, and corners with 10 Ba. Through its 8 O, Ba2 shares faces with 9 Ba, edges with 2 Rh, and corners with 6 Ba and 2 Rh. Through its 4 O, Rh shares edges with 8 Ba, and corners with 4 Ba.", "The band gap is direct, at Γ. Both edges of the gap belong to the minority spin.", "Without a U, the gap in r²SCAN of a compound with moments on an open d shell can be several times too narrow."]}, "run_times": {"relaxation_and_ground_state": ["The learned potential PET-MAD, first guess at the structure, which DFT may not use (18 atoms): 11 s on 4 vCPUs (Intel Xeon).", "r²SCAN single point, 9 runs: from 8 s (18 atoms, 36 k-points, light settings) to 24 s (36 atoms, 18 k-points, spin-polarised, light settings) on 4 vCPUs, summing to 2.5 min.", "r²SCAN single point, 8 runs (spin-polarised): from 7 s (36 atoms, 3×3×3 k-mesh, light settings) to 22 s (36 atoms, 75 k-points) on 16 vCPUs (AMD EPYC), summing to 2.0 min.", "r²SCAN relaxation (18 atoms, 54 k-points, spin-polarised, 5 steps): 13 s on 16 vCPUs (Intel Xeon).", "r²SCAN single point with band energies, 2 runs (18 atoms, 150 k-points, spin-polarised): 15 s (bands at 62 k-points) and 15 s (bands at 18 k-points) on 16 vCPUs (AMD EPYC).", "Together these used 55 vCPU-minutes."]}}